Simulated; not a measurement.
{"formula": "Ca2MnAlO5", "space_group": "Ima2", "property": "surface energy and work function", "of": {"face": "(1 1 0)", "terminations": ["half a plane of Mn, with CaO at 0.41 Å beneath it as cut", "half a plane of Mn, with CaO at 0.41 Å beneath it as cut"]}, "method": {"name": "r²SCAN on a slab", "program": "dft", "known_error": "In our r²SCAN tests on four faces of Fe and Ni, work functions were 0.25 to 1.0 eV too low, and Fe's mean surface energy matched measurement; other magnets' are untested."}, "notes": ["The slab was started in the crystal's magnetic order, and no other was tried at the face.", "The surface stress is rough: in our test on one face of a metal, it went from 0.8 to 1.9 N/m with the mesh and the thickness.", "The moments are sizes, for each element's outermost atoms, however deep those lie. Each is within a sphere whose radius is about 0.4 of its atom's shortest bond, so a change in that bond at the face changes the value by that alone.", "The cut leaves half of one plane on each side, and a face that ends in a whole plane can have very different values.", "The cut breaks 19.3 Ca–O (2.30 to 2.57 Å) and 7.3 Mn–O (1.91 to 2.20 Å) bonds per nm², for the two new faces together.", "The slab's two sides end in the same planes, but their atoms may lie differently, so its energy and stress are their means, and any pair of numbers has one for each.", "The slab's atoms weren't shaken in DFT, so any distortion that orders the orbitals at the face may have been missed. In our tests with a U on six faces whose ions have a choice of orbitals, shaking lowered two surface energies, by 12 and 23%.", "The slab is bare and stoichiometric. A learned potential (PET-OMat) chose its cut and starting positions, from which r²SCAN relaxed it, with its middle held. A reconstruction may have been missed, and no other thickness was tried.", "The remaining notes are on the crystal's structure and ground state.", "Without a U, r²SCAN can turn an insulating oxide or halide with moments into a metal.", "r²SCAN can give a metal moments that are too large, or that the real one lacks, and can choose the wrong order."], "caution": "Some of these results are doubtful; see the notes after them.", "values": {"mean_surface_energy_J_per_m2": 1.31, "work_function_eV": [2.82, 2.84], "mean_tensile_surface_stress_averaged_over_directions_N_per_m": 0.9, "outer_atoms_move_out_from_slab_middle_A": [{"Mn": -0.31}, {"Mn": -0.32}], "moment_within_spheres_of_topmost_atoms_μB": [{"Mn": 3.48}, {"Mn": 3.48}], "their_moment_within_spheres_in_the_crystal_μB": [{"Mn": 3.28}, {"Mn": 3.28}]}, "structure": {"cell": {"a": 14.661, "b": 5.543, "c": 5.276}, "sites": [["Ca", "8c", 0.1104, 0.0294, 0], ["Mn", "4a", 0, 0, 0.4904], ["Al", "4b", 0.25, 0.5738, 0.0318], ["O", "4b", 0.25, 0.6437, 0.3655], ["O", "8c", 0.0131, 0.7465, 0.2419], ["O", "8c", 0.1474, 0.0698, 0.4619]], "relaxed_in": "r²SCAN", "starting_structure": "a measured one from the Crystallography Open Database", "slab": {"atoms": 72, "thickness_A": 10.4, "surface_cell": {"a": 8.27, "b": 10.55, "gamma": 108.6}}}, "ground_state": {"method": "r²SCAN", "program": "dft", "energy_above_hull_meV_per_atom": 0, "magnetic_order": "ferromagnetic", "kind_of_order_is_decided_in_this_method": false}, "notes_on_the_results": {"notes": ["In r²SCAN+U (U = 1.7 eV on Mn) the crystal is a metal. Here it's relaxed and cut without the U, which our slabs keep only for closed shells, or for magnets with a clear gap. The slab's d or f electrons may still have settled in other orbitals than the crystal's, which isn't checked directly.", "Another cut of this face gives 1.54 J/m², as the mean of its two sides.", "Another cut of this face gives 1.45 J/m².", "The remaining notes are on the crystal's structure and ground state.", "The magnetic order is undecided, since the lowest states are too close to rank with confidence.", "The gap depends on the order: in r²SCAN and on the same k-points, another state, with opposed spins and no net moment, has a gap of 0.89 eV."]}, "run_times": {"this_property": ["The learned potential PET-OMat, first guess at the structure, which DFT may not use (18 atoms): 13 s on 4 vCPUs (AMD EPYC).", "The learned potential PET-OMat, screening and relaxations of candidate slabs, 4 runs (at most 96 atoms): from 98 s (1 face) to 6.1 min (12 faces) on 16 vCPUs (AMD EPYC), summing to 13 min.", "r²SCAN relaxation in a fixed cell, 6 runs (spin-polarised, cell with vacuum): from 3.0 min (36 atoms, 49 k-points, 7 steps) to 8.4 min (72 atoms, 28 k-points, 8 steps) on 16 vCPUs (AMD EPYC), summing to 30 min.", "r²SCAN single point, 12 runs (spin-polarised): from 2.6 min (18 atoms, 980 k-points) to 6.9 min (72 atoms, 55 k-points, cell with vacuum) on 16 vCPUs (AMD EPYC), summing to 57 min.", "r²SCAN single point with band energies (72 atoms, 44 k-points, bands at 18 k-points, spin-polarised, cell with vacuum): 9.1 min on 16 vCPUs (AMD EPYC).", "Together these used 29 vCPU-hours.", "These runs were for 6 cuts of its faces together."]}}